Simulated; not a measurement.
{"material": "amorphous In₄₂Sn₂₇Ge₁₈Si₁₃ oxide", "nominal_atomic_percent": {"Ge": 6.45, "In": 15.05, "O": 64.16, "Si": 4.66, "Sn": 9.68}, "how_its_cells_were_made": "The learned potential PET-MAD-S 1.6 cooled 6 melts of about 101 atoms (starting temperature 3300 to 3700 K) at 73 to 82 K/ps, with its pressure corrected to DFT's, to 45% of their starting temperature, and then to 300 K in a few ps. VASP, in r²SCAN+rVV10 without spin, then relaxed each glass's atoms and volume at 0 K. Springs kept the hot anions from pairing. So fast a quench leaves more disorder than a real glass has, and the composition may really crystallise or unmix.", "cell": "Number 5 of 6. One cell's values scatter about the glass's.", "atoms_in_the_cell": {"Ge": 6, "In": 16, "O": 66, "Si": 5, "Sn": 10}, "structure": {"method": "A learned potential's quench, last relaxed in r²SCAN+rVV10 by our DFT code.", "cubic_cell_side_angstrom": 10.864, "positions_angstrom": {"Ge": [[6.94, 4.16, 8.36], [3.75, 10.54, 5.18], [2.44, 4.81, 3.98], [2.79, 2.25, 6.08], [1.09, 7.13, 0.34], [0.15, 3.09, 0.42]], "In": [[6.0, 1.39, 0.3], [10.27, 2.38, 3.51], [6.03, 1.41, 7.4], [3.48, 7.6, 7.38], [0.94, 4.98, 8.58], [3.18, 2.37, 9.68], [6.47, 7.44, 9.6], [10.14, 8.2, 8.6], [6.65, 9.32, 6.87], [0.01, 6.71, 5.03], [9.47, 10.57, 5.91], [5.32, 6.54, 4.64], [4.04, 9.85, 9.72], [1.27, 10.58, 7.92], [9.07, 1.03, 9.04], [3.42, 1.32, 2.39]], "O": [[8.2, 1.88, 3.37], [8.02, 5.86, 0.93], [8.79, 6.22, 4.8], [2.22, 0.48, 9.84], [10.47, 10.16, 9.47], [1.32, 7.88, 3.36], [0.71, 2.76, 2.02], [1.46, 8.8, 0.43], [7.66, 9.99, 4.9], [2.97, 4.13, 5.53], [10.76, 9.37, 6.96], [3.88, 8.01, 1.92], [1.74, 0.13, 2.03], [5.5, 1.91, 2.61], [7.57, 5.71, 8.86], [5.01, 5.65, 1.27], [6.07, 4.63, 3.84], [8.73, 8.08, 2.18], [6.93, 7.54, 5.78], [7.35, 4.52, 6.59], [10.61, 0.45, 4.3], [2.44, 3.09, 7.88], [4.9, 6.12, 6.65], [3.31, 1.38, 4.52], [1.03, 2.51, 5.67], [9.52, 3.12, 5.38], [3.26, 3.74, 2.84], [10.2, 6.51, 7.14], [0.74, 5.0, 4.04], [5.3, 8.71, 8.3], [10.64, 6.46, 1.31], [4.54, 2.65, 6.63], [5.25, 10.72, 6.15], [4.05, 8.42, 5.28], [10.32, 1.27, 7.29], [2.77, 5.79, 8.21], [10.59, 1.54, 10.55], [7.85, 0.09, 7.49], [8.05, 8.07, 8.07], [10.4, 3.81, 7.77], [7.07, 10.4, 2.27], [10.15, 10.24, 1.62], [9.11, 8.06, 10.63], [9.45, 3.85, 0.27], [4.98, 1.01, 9.24], [4.58, 10.62, 0.79], [2.46, 6.14, 0.73], [6.63, 8.74, 0.35], [5.26, 4.12, 8.84], [2.75, 0.51, 6.71], [9.97, 8.69, 4.51], [6.28, 7.78, 3.25], [4.45, 7.42, 10.29], [7.51, 2.55, 8.67], [4.17, 2.59, 0.63], [2.56, 9.04, 8.5], [6.89, 3.49, 0.97], [2.27, 9.7, 4.53], [7.84, 0.48, 10.64], [1.84, 7.35, 5.88], [4.83, 10.44, 3.61], [0.49, 6.77, 9.59], [1.42, 3.75, 10.3], [8.79, 4.22, 2.86], [3.3, 6.4, 3.96], [6.78, 2.01, 5.45]], "Si": [[2.57, 7.95, 4.52], [9.15, 7.01, 1.03], [10.58, 2.76, 6.58], [3.95, 6.79, 0.84], [8.28, 4.29, 1.32]], "Sn": [[5.42, 9.19, 2.02], [8.35, 9.73, 0.85], [6.65, 0.7, 3.91], [5.15, 3.9, 2.09], [0.54, 9.78, 3.3], [8.08, 8.07, 4.09], [8.24, 6.35, 6.86], [0.76, 10.68, 0.24], [3.98, 4.49, 7.3], [7.68, 3.6, 4.57]]}}, "density": {"method": "The volume that VASP's r²SCAN+rVV10 gave after the learned potential's quench.", "known_error": "It was 4% from the measured density (root mean square) in 45 oxide glasses and dense films.", "g_per_cm3": 6.03}, "thermal_conductivity": {"method": "Calculated by the harmonic theory of Allen and Feldman, in r²SCAN+rVV10 without spin, by our plane-wave PAW DFT code. That relaxed the cell's atoms again at its volume, to 0.003 eV/Å, and found its force constants by perturbation theory, at 500 eV and Γ. They were interpolated to 4×4×4 wavevectors, with the long-ranged forces of the Born charges. A mode's diffusivity sums its couplings to the others by the heat flux, and we gave that sum's delta function a Gaussian's standard deviation of 1.1 meV, which is four spacings of the lower half of the modes. The modes have Bose–Einstein statistics, and the structure is frozen at every temperature. Anharmonicity, the long free paths of sound waves, any electrons' heat and a film's interfaces are left out.", "known_error": "It usually reads low, and it failed its check on films. For about 55 bulk oxide glasses at room temperature, it gave a median 0.8 of the measured value, and 0.65 to 1.1 for eight in ten. About a quarter of those were measured as diffusivities, which we multiplied by our own heat capacities. For 19 oxide and nitride films the median was 0.8 too, but that range was 0.5 to 1.6, and it predicted the changes between one laboratory's films no better than assuming none. In–Zn and In–Ga–Zn oxides read 0.45 to 0.75, and no oxide of Hf or Zr could be checked. Other temperatures are nearly unchecked, and the cold values can be much lower still, as Si₃N₄'s was at 100 K.", "at_300_k_w_per_m_k": 0.715, "along_x_y_and_z_at_300_k_w_per_m_k": [0.738, 0.749, 0.658], "by_temperature_w_per_m_k": {"100 K": 0.395, "150 K": 0.524, "200 K": 0.612, "250 K": 0.672, "300 K": 0.715, "400 K": 0.767, "500 K": 0.796, "600 K": 0.813}}, "dielectric_response": {"method": "Perturbation theory in r²SCAN+rVV10 by our DFT code, on a shifted 2×2×2 mesh, with the ions' part from the harmonic modes at Γ. One soft mode can dominate that part in a cell.", "known_error": "These weren't themselves checked against measurements. In 356 oxide cells both constants were a median 2% above those of a method in VASP, whose static constant erred by about 25% against measured oxides. That one was 1.6 to 1.8 times too high for five of nine films with much La or Zr, and only 0.4 to 0.6 of the four highest measured constants, those of Nb₂O₅, SrTa₂O₆, LaLuO₃ and a bismuth borate.", "electronic_dielectric_constant": 3.91, "static_dielectric_constant": 14.2, "mean_born_charges_e": {"Ge": 3.63, "In": 3.34, "O": -2.01, "Si": 3.38, "Sn": 4.03}}, "run_times": ["r²SCAN+rVV10 relaxation, perturbation theory with a field and Allen–Feldman sums in our DFT code (103 atoms): 750 s on 16 vCPUs (AMD EPYC)."]}